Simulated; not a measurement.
{"formula": "CsCdP3O9", "space_group": "Pnma", "property": "point defect", "of": {"defect": "Cs on Cd's site"}, "method": {"name": "r²SCAN supercell at one k-point, searched from several starting structures in PBEsol, corrected for its size, and set against HSE06's band edges", "program": "VASP 6.6.1, with our DFT code for the band edges and the permittivity, and pydefect 0.10.1 for the correction", "known_error": "This sort of defect wasn't checked systematically, but donors' levels deeper than 0.1 eV were 0.4 eV from measured ones on average, and anion vacancies' 0.6 eV, and localised holes were up to 0.8 eV too deep; formation energies were 0.5 eV off for Schottky and Frenkel pairs, nearly all in halides, and a like calculation of neutral oxygen vacancies was 0.8 eV off."}, "notes": ["Charges from +1 to −1 were calculated, in a supercell of 112 atoms whose images lie 12.2 Å apart. There, at one mean-value k-point, away from Γ, VASP relaxed eight defect structures with PBEsol, and then, with r²SCAN, the best at each charge that the defect held. A relaxation stops, often at its first step in the second functional, once it is predicted to gain under 4 meV more in the first or 8 meV in the second, and that gain is counted. One that runs out of steps may have up to 50 meV left. The size correction (after Kumagai and Oba) uses a static permittivity of 5.2 to 6.8 by axis.", "The remaining notes are on the crystal's structure and ground state.", "The gap in r²SCAN is typically 20 to 30% too narrow, by our tests."], "caution": "Some of these results are doubtful; see the notes after them.", "values": {"host_band_gap_eV": 6.42, "stable_charges": [0, -1], "further_charges_may_be_stable": true, "transition_levels": [{"charges": "0/-1", "above_valence_band_eV": 1.85, "below_conduction_band_eV": 4.57, "kind": "hole localised at the defect"}], "formation_energy_with_fermi_level_at_valence_band_top_eV": {"0": 2.74, "-1": 4.59}, "formation_energy_with_fermi_level_in_mid_gap_eV": 1.38, "growth_for_these_energies": {"favours_the_defect": "most", "chemical_potentials_from_elements_at_0_K_eV": {"Cs": -4.21, "Cd": -3.68}, "in_equilibrium_with": ["O₂ gas at 1000 K and 1 bar", "solid CsPO₃ from the Materials Project", "solid Cs₂P₄O₁₁ from our own calculations"]}, "opposite_growth": {"chemical_potentials_from_elements_at_0_K_eV": {"Cs": -3.01, "Cd": -0.68}, "in_equilibrium_with": ["solid CdP₂O₆ from the Materials Project", "solid CdP₄ from the Materials Project", "solid Cd₂P₂O₇ from the Materials Project"], "adds_to_formation_energy_eV": 1.8}, "unpaired_electrons": {"0": 1, "-1": 0}, "capture_of_a_carrier": {"charge_before": 0, "captures": "electron", "zero_phonon_line_eV": 4.57, "relaxation_energy_eV": 1.53, "mean_phonon_energy_meV": 80, "huang_rhys_factor": null, "classical_barrier_to_nonradiative_capture_eV": 1.51, "emission_peak_if_radiative_eV": 3.04, "emission_width_at_300_K_eV": 0.86}}, "structure": {"cell": {"a": 9.622, "b": 7.533, "c": 12.69}, "sites": [["Cs", "4c", 0.1141, 0.25, 0.0838], ["Cd", "4c", 0.4857, 0.25, 0.7212], ["P", "4c", 0.2042, 0.25, 0.5412], ["P", "8d", 0.2479, 0.0517, 0.3506], ["O", "4c", 0.0966, 0.25, 0.6237], ["O", "4c", 0.293, 0.25, 0.3159], ["O", "4c", 0.3553, 0.25, 0.5681], ["O", "8d", 0.121, 0.049, 0.8679], ["O", "8d", 0.1431, 0.5143, 0.2744], ["O", "8d", 0.1735, 0.0852, 0.4624]], "relaxed_in": "r²SCAN", "starting_structure": "a measured one from the Crystallography Open Database"}, "ground_state": {"method": "r²SCAN", "program": "our DFT code", "energy_above_hull_meV_per_atom": 0, "magnetic_order": "none"}, "notes_on_the_results": {"notes": ["Aligned by the mean electrostatic potential, HSE06's valence-band top lies 0.84 eV below r²SCAN's, and its conduction-band bottom 0.32 eV above r²SCAN's, whose gap is 5.26 eV with the supercell's settings. Unless it is said below, a deep level stays put while those edges move, so its depth changes by that edge's shift.", "At the level (0/−1) the hole is localised on a pair of O that were 2.59 Å apart. Its energy is taken from the orbital that it empties, in the distorted cell with that orbital filled, since r²SCAN would spread it out, and moves with the valence-band top from r²SCAN to HSE06. It isn't known whether the defect can turn positive, since no starting structure put a second hole into the first one's distortion.", "At a charge of −1, it has 7 O at 2.79 to 3.23 Å and 1 P at 3.39 Å, where Cd had 6 O at 2.24 to 2.31 Å, and lies 0.4 Å off the site, and one O atom has moved 1.3 Å off its site. At a charge of 0 the defect has the localised hole. It is shared by two O, which close from 2.59 to 2.37 Å and hold 63% and 32% of its orbital.", "At a charge of 0 the defect can capture an electron from the conduction-band bottom, which frees 4.57 eV. The atoms then move, by 4.8 amu^½ Å in mass-weighted distance, and give 1.53 eV to phonons, so the emission peaks at 3.04 eV. Of that relaxation, 0.38 eV is the correction for the cell's size, mostly for the ions' polarisation beyond it. The motion and its forces are only those within the cell. By the forces that set off that motion, the phonons' mean energy is 80 meV, and so the Huang–Rhys factor is 19. That makes the band 0.82 eV wide at half its height in the cold, and 0.86 eV at 300 K. The two states' parabolas cross 1.5 eV up, which is the classical barrier to capture without light. Any error in HSE06's gap passes into these energies. Stiff modes rule the phonons' mean energy, and far softer ones the atoms' motion, so that Huang–Rhys factor can't be trusted. The electron is taken from its band's edge, though by this method it first traps itself in this crystal, by 0.84 eV, which would lower the zero-phonon line by as much. In our tests in GaN, this method's emission peaks were 0.15 to 0.9 eV too low.", "By this method a hole also traps itself in the perfect crystal, by 0.93 eV, so no more than the rest of its depth binds it to the defect.", "O₂ is taken as no richer than at 1000 K and 1 bar, and all else is at 0 K. With the Fermi level less than 1.83 eV below the conduction-band bottom its energy is below zero, so it would form until it had pushed the Fermi level back.", "Only the nearest neighbours are listed, so longer bonds may be left out. HSE06 often makes so wide a gap too narrow, by a few tenths of an eV or, in the widest, by over 2 eV, so levels may lie further from one edge or both than is given, and one just inside the true gap may be missed. The edges' error also passes into the formation energies of charged states, and of those with a shallow or localised carrier."]}, "run_times": {"this_property": ["Our DFT code, r²SCAN single point (56 atoms, 12 k-points): 29 s on 4 vCPUs (AMD EPYC).", "Our DFT code, HSE06 single point with band energies (56 atoms, 8 k-points, bands at 1 k-point): 3.2 min on 32 vCPUs (AMD EPYC).", "Our DFT code, r²SCAN single point with band energies (56 atoms, 24 k-points, bands at 4 k-points): 18 s on 16 vCPUs (AMD EPYC).", "Our DFT code, r²SCAN DFPT Γ-point phonons, permittivity and Born charges with their ground state (56 atoms, 12 k-points, further k-points of its own for the field's response): 4.2 min on 16 vCPUs (AMD EPYC).", "pydefect, finite-size charge corrections, 16 runs: 2 to 4 s each on 4 vCPUs (AMD EPYC), summing to 54 s.", "Its runs, timed or not, include those on the perfect crystal, and any on an element, but not those behind its hull of competing phases."]}}